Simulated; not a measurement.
{"series": "The resistivity of foreign atoms on the Sc site 2a of Sc2Al", "what_changes": "the foreign element", "about": "These values are gathered from the members' own records, and the series may have further members that aren't given here. A pair of members is compared in the methods that have both. The methods disagree on it if two put it in opposite orders, each by more than any stated margin, and it's otherwise too close to tell if one is within that margin. Signs are counted likewise. A percentage is null where the mean size is within the margin. Agreement between methods doesn't show that they're right.", "quantities": [{"quantity": "the added resistivity in the dilute limit, in µΩ·cm per at.%, as a mean over directions", "methods_and_checks": ["The cold residual resistivity of a lone relaxed defect, by plane-wave PAW DFT, with no spin–orbit coupling. This method passed its lab check on elemental metals. The main method differed from the measured residual resistivities of 67 solutes and vacancies, in 12 elemental metals, by 30% on average, where our limit for passing is 35%. The 6 vacancies were off by a factor of 1.6 on average (5 too high), and the 12 solutes in cobalt by a factor of 1.6 on average (11 too low). The worst was a magnetic solute, too low by a factor of 4.9 in r²SCAN, but within a quarter in three other functionals. The main method differed from 6 less certain values, among them Ru's only two, by a factor of 2.3 on average. We found no measurement for Rh, Ir or a compound."], "members": [{"member": "N beside a vacancy on the Sc site 2a"}, {"member": "O bound to a vacancy on the Sc site 2a"}, {"member": "Cl bound to a vacancy on the Sc site 2a"}]}]}